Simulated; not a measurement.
{"formula": "ScPSe2S2", "space_group": "P-1", "property": "Seebeck coefficient against doping and temperature", "of": {"carriers": "electrons"}, "method": {"name": "Boltzmann equation at a constant relaxation time, on HSE06's bands with spin–orbit coupling, as our own script fitted them to its levels and r²SCAN's", "program": "The DFT code and BoltzTraP2 26.3.1", "known_error": "In our only tests with gaps over 1 eV in r²SCAN, on three oxides and TiCoSb, whose gaps reach 2.2 eV, it fell short of all 14 measured coefficients, typically by a third."}, "notes": ["BoltzTraP2 interpolated the bands from 544 k-points that symmetry leaves distinct, and misses further points near the edges by about 1 meV.", "Each mass is that of one parabolic band with as many electrons and the same conductivity or Seebeck coefficient.", "While one sign of carrier conducts, the coefficient depends on how the relaxation time changes with energy, and not on its length. The second set of values has scattering in proportion to the density of states, which in doped crystals missed measurements by more, nearly always falling short, and sometimes had the wrong sign.", "The highest power factor is sought among the dopings of 10¹⁷ to 10²¹ per cm³ that give the coefficient the carriers' own sign, and leave the Fermi level within 0.5 eV of the gap.", "Doping only moves the Fermi level in the static crystal's bands, which is crude at 10²¹ per cm³. Phonon drag and polarons are left out, and whether the crystal can be so doped or so heated isn't calculated.", "The remaining notes are on the crystal's structure and ground state.", "The gap in r²SCAN+rVV10 is typically 20 to 30% too narrow, by our tests."], "caution": "Some of these results are doubtful; see the notes after them.", "values": {"net_doping_per_cm3": [1e+18, 1e+19, 1e+20, 1e+21], "seebeck_coefficient_microvolt_per_K": {"300 K": [-541, -344, -155, -28], "600 K": [-616, -418, -223, -58], "900 K": [-657, -459, -262, -84]}, "seebeck_coefficient_with_scattering_by_density_of_states_microvolt_per_K": {"300 K": [-505, -308, -125, -15], "600 K": [-584, -386, -193, -34], "900 K": [-626, -428, -232, -53]}, "seebeck_coefficient_by_axis_microvolt_per_K": {"best conducting": {"300 K": [-545, -348, -160, -31], "600 K": [-622, -424, -229, -63], "900 K": [-664, -466, -269, -90]}, "second": {"300 K": [-536, -339, -150, -24], "600 K": [-609, -411, -216, -50], "900 K": [-649, -451, -254, -73]}, "third": {"300 K": [-539, -340, -140, -3], "600 K": [-588, -389, -189, -25], "900 K": [-620, -422, -223, -57]}}, "conductivity_over_relaxation_time_1e18_per_ohm_m_s": {"300 K": [0.033, 0.32, 3.1, 23], "600 K": [0.029, 0.29, 2.8, 22], "900 K": [0.026, 0.26, 2.6, 21]}, "conductivity_over_relaxation_time_by_axis_1e18_per_ohm_m_s": {"best conducting": {"300 K": [0.054, 0.54, 5.3, 43], "600 K": [0.05, 0.5, 5.0, 42], "900 K": [0.047, 0.47, 4.6, 39]}, "second": {"300 K": [0.041, 0.4, 3.8, 25], "600 K": [0.035, 0.35, 3.3, 24], "900 K": [0.03, 0.3, 2.9, 22]}, "third": {"300 K": [0.0032, 0.032, 0.31, 0.94], "600 K": [0.0025, 0.025, 0.23, 0.93], "900 K": [0.002, 0.019, 0.18, 0.91]}}, "fermi_level_above_the_conduction_band_bottom_eV": {"300 K": [-0.1, -0.04, 0.03, 0.24], "600 K": [-0.26, -0.14, -0.01, 0.24], "900 K": [-0.43, -0.25, -0.06, 0.22]}, "conductivity_mass_in_electron_masses": {"300 K": [0.87, 0.87, 0.9, 1.2], "600 K": [0.96, 0.97, 0.99, 1.3], "900 K": [1.1, 1.1, 1.1, 1.4]}, "seebeck_mass_in_electron_masses": {"300 K": [1.4, 1.4, 1.4, 0.95], "600 K": [1.3, 1.3, 1.3, 0.98], "900 K": [1.2, 1.2, 1.2, 0.98]}, "highest_power_factor_over_relaxation_time_1e10_W_per_m_K2_s": {"300 K": 7.5, "600 K": 15, "900 K": 22}, "doping_at_that_power_factor_per_cm3": {"300 K": 1e+20, "600 K": 2e+20, "900 K": 3e+20}, "seebeck_coefficient_at_that_power_factor_microvolt_per_K": {"300 K": -155, "600 K": -167, "900 K": -174}, "gap_of_these_bands_eV": 2.21}, "structure": {"cell": {"a": 6.4, "b": 6.719, "c": 6.862, "alpha": 83.04, "beta": 89.08, "gamma": 79.59}, "sites": [["Sc", "2i", 0.2113, 0.187, 0.0672], ["P", "2i", 0.317, 0.7793, 0.81], ["Se", "2i", 0.0702, 0.0563, 0.736], ["Se", "2i", 0.1186, 0.5475, 0.7796], ["S", "2i", 0.4111, 0.7853, 0.0946], ["S", "2i", 0.422, 0.2499, 0.3587]], "relaxed_in": "r²SCAN+rVV10", "starting_structure": "a calculated one from the Open Quantum Materials Database"}, "ground_state": {"method": "r²SCAN+rVV10", "program": "dft", "energy_above_hull_meV_per_atom": 10, "magnetic_order": "none"}, "notes_on_the_results": {"notes": ["The bands are r²SCAN's, corrected by a fit to HSE06's own levels at 40 k-points. Near the edges the fit misses a point that is left out of it by about 3 meV, on average.", "The bands have a gap of 2.21 eV, against a gap of 1.62 eV in r²SCAN with spin–orbit coupling.", "Within 0.3 eV of their bottom, the conduction bands have minima at Γ (one valley).", "The values without an axis are for grains of all orientations side by side. In so low a symmetry the axes are the conductivity's principal ones, which are found anew at each doping and temperature. It can conduct under 5% as well along the third as it does at best, so the coefficient there is of little use.", "The remaining notes are on the crystal's structure and ground state.", "Another structure of this formula, one from OQMD in space group P-1 too but with its atoms arranged differently, lies 6 meV per atom below the crystal."]}, "run_times": {"this_property": ["r²SCAN single point (12 atoms, 36 k-points): 10 s on 4 vCPUs (AMD EPYC).", "r²SCAN single point (12 atoms, 144 k-points): 10 s on 16 vCPUs (AMD EPYC).", "r²SCAN single point with band energies (12 atoms, 36 k-points, bands at 100 k-points): 14 s on 16 vCPUs (AMD EPYC).", "r²SCAN single point with band energies, 2 runs (12 atoms, 36 k-points): 13 s (bands at 15 k-points) and 16 s (bands at 24 k-points) on 4 vCPUs (AMD EPYC).", "r²SCAN+SOC single point with band energies, 9 runs (12 atoms, 36 k-points): from 15 s (bands at 10 k-points) to 65 s (bands at 82 k-points) on 16 vCPUs, summing to 6.0 min.", "Gaussian-process model of a hybrid's correction to the bands, 3 runs: 4 s each on 4 vCPUs (Intel Xeon), summing to 12 s.", "HSE06+SOC single point with band energies, 2 runs (12 atoms, 16 k-points, light settings): 2.5 min (bands at 12 k-points) and 2.8 min (bands at 18 k-points) on 16 vCPUs (Intel Xeon).", "BoltzTraP2, band interpolation and Boltzmann transport (12 atoms, 10 bands, 544 irreducible k-points): 7 s on 4 vCPUs (Intel Xeon).", "BoltzTraP2, band interpolation and search for valleys (12 atoms, 10 bands, 544 irreducible k-points): 5 s on 4 vCPUs (Intel Xeon).", "Together these used 3.2 vCPU-hours."]}}